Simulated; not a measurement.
{"formula": "Y3UZr2N6", "space_group": "C2/m", "property": "relaxed structure and formation energy", "method": {"name": "r²SCAN", "program": "dft", "known_error": "On compounds of Pa to Cm in our tests, with or without rVV10, it missed over 50 measured formation enthalpies by 0.07 to 0.08 eV per atom and 147 volumes by 2.2% on average. Its competing phases and elements may have used any of our builds. Put on one zero, their energies agreed within 0.13 meV per atom in nine of ten, but about one magnetic run in fifty ended in another state."}, "notes": ["A learned potential took the relaxation's first steps, and DFT finished it. No distortion of lower symmetry was looked for, except any that an order of spins or orbitals brings, so the crystal may be unstable against one.", "The values with spin–orbit coupling rest on a further run, with no atom moved and the spins started along c. All the others leave it out. With Pa to Cm we haven't tested the coupling's effect on the formation energy against measurement, and it can differ much between functionals and between programs.", "The hull is built from a list of measured and predicted phases of these elements, in the same method. Most of those were relaxed by a learned potential and then loosely by DFT, which in a few left the potential's cell as it was.", "In our tests the cohesive energies of 22 transition metals missed by 0.4 eV per atom on average, and a compound carries its elements' errors in proportion.", "In our tests the cohesive energies of Th to Cm missed by up to 1 eV per atom.", "The states at the Fermi level are averaged over about 0.1 eV.", "A label such as Y1 counts that element's sites, in the structure's order.", "Our list of phases has no other structure of this formula, so none was compared.", "A partly filled 5f shell has several states in r²SCAN, and a calculation can end in one that is up to 0.1 eV per atom above the lowest, with another gap and another ranking of the magnetic orders. In our tests, r²SCAN's volumes for metals with moments on uranium ran from 4% too small to 7% too large. In our tests against measurement, r²SCAN bound U₂N₃ too strongly, by 0.12 to 0.15 eV per atom, though it had UN's formation energy right.", "The moments on uranium are the spins alone, without the orbital moment, which opposes the spin and is usually as large or larger. The real moments on uranium, and their order, may be quite different, and in many such metals they vanish.", "Uranium has no stable isotope, so this crystal is radioactive.", "DFT can miss strong correlation in the 5f bands of uranium, so the real states at the Fermi level may be quite different.", "r²SCAN can give a metal moments that are too large, or that the real one lacks, and can choose the wrong order."], "structure": {"cell": {"a": 5.835, "b": 10.118, "c": 5.858, "beta": 109.23}, "sites": [["Y", "2a", 0, 0, 0], ["Y", "4g", 0, 0.3309, 0], ["U", "2d", 0, 0.5, 0.5], ["Zr", "4h", 0, 0.1666, 0.5], ["N", "4i", 0.2459, 0, 0.7286], ["N", "8j", 0.2426, 0.3345, 0.7316]], "relaxed_in": "r²SCAN", "before_relaxation": {"source": "a calculated one from the Alexandria database", "space_group": "C2/m", "cell": {"a": 5.849, "b": 10.148, "c": 5.884, "beta": 109.16}, "sites": [["Y", "2a", 0, 0, 0], ["Y", "4g", 0, 0.3305, 0], ["U", "2d", 0, 0.5, 0.5], ["Zr", "4h", 0, 0.1668, 0.5], ["N", "4i", 0.2509, 0, 0.727], ["N", "8j", 0.2399, 0.3368, 0.7307]]}}, "values": {"formation_energy_eV_per_atom": -1.893, "energy_above_hull_meV_per_atom": 19, "cohesive_energy_eV_per_atom": 6.72, "band_gap_eV": 0.0, "states_at_fermi_level_per_eV_per_atom": 0.33, "unenhanced_sommerfeld_coefficient_mJ_per_K2_per_mol_of_atoms": 0.79, "density_g_per_cm3": 7.84, "volume_Å3_per_atom": 13.61, "magnetic_order": "antiferromagnetic", "kind_of_order_is_decided_in_this_method": true, "net_moment_μB_per_formula_unit": 0.0, "formation_energy_with_spin_orbit_eV_per_atom": -1.907, "band_gap_with_spin_orbit_eV": 0.0, "states_at_fermi_level_with_spin_orbit_per_eV_per_atom": 0.35, "dimensions_of_bonding": 3, "is_polar": false, "nearest_neighbours_Å": {"U–N": 2.3, "Zr–N": 2.33, "Y–N": 2.44}, "neighbours": {"Y1": "6 N (4 at 2.44 and 2 at 2.47 Å), 6 Y (2 at 3.35 and 4 at 3.38 Å), 4 Zr at 3.38 Å and 2 U at 3.39 Å [YN₆ octahedron, angles 86 to 94°]", "Y2": "6 N (4 at 2.44 and 2 at 2.47 Å), 6 Y (3 at 3.35, 2 at 3.38 and 1 at 3.42 Å), 4 Zr (2 at 3.37 and 2 at 3.39 Å) and 2 U at 3.39 Å [YN₆ octahedron, angles 86 to 94°]", "U": "6 N (2 at 2.30 and 4 at 2.32 Å), 6 Zr at 3.37 Å and 6 Y at 3.39 Å [UN₆ octahedron]", "Zr": "6 N (4 at 2.33 and 2 at 2.34 Å), 6 Y (2 at 3.37, 2 at 3.38 and 2 at 3.39 Å), 3 U at 3.37 Å and 3 Zr at 3.37 Å [ZrN₆ octahedron, angles 86 to 93°]", "N1": "1 U at 2.30 Å, 2 Zr at 2.33 Å and 3 Y at 2.47 Å", "N2": "1 U at 2.32 Å, 2 Zr at 2.33 and 2.34 Å and 3 Y at 2.44 Å"}, "lowest_mixture_of_other_formulas": [{"formula": "Y5ZrN6", "space_group": "C2/m", "share_of_atoms": 0.5, "formation_energy_eV_per_atom": -1.976, "structure_is_from": "Alexandria"}, {"formula": "UZrN2", "space_group": "R-3m", "share_of_atoms": 0.333, "formation_energy_eV_per_atom": -1.786, "structure_is_from": "the Materials Project"}, {"formula": "YZrN2", "space_group": "R-3m", "share_of_atoms": 0.167, "formation_energy_eV_per_atom": -1.974, "structure_is_from": "Alexandria"}], "energy_above_that_mixture_meV_per_atom": 19}, "notes_on_the_results": {"notes": ["Through its 6 N, each Y shares edges with 6 Y, 2 U and 4 Zr, and corners with 2 U and 4 Zr. Through its 6 N, U shares edges with 6 Y and 6 Zr, and corners with 6 Y. Through its 6 N, Zr shares edges with 6 Y, 3 U and 3 Zr, and corners with 6 Y.", "The formation energy is relative to hcp Y (ferromagnetic in r²SCAN, unlike the real metal; the moments lower that metal by about 40 meV per Y atom), α-U, ω-Zr (lower in r²SCAN than its usual form) and N₂ molecules."]}, "run_times": {"relaxation_and_ground_state": ["The learned potential PET-OMat, first guess at the structure, which DFT may not use (12 atoms): 8 s on 4 vCPUs (AMD EPYC).", "r²SCAN single point, 2 runs (12 atoms): 12 s (6×6×6 k-mesh, light settings) and 22 s (4×4×4 k-mesh, spin-polarised) on 4 vCPUs (Intel Xeon).", "r²SCAN single point, 10 runs (spin-polarised): from 12 s (12 atoms, 6×6×6 k-mesh, light settings) to 71 s (24 atoms, 288 k-points) on 16 vCPUs (Intel Xeon), summing to 4.0 min.", "r²SCAN relaxation, 3 runs (spin-polarised): from 96 s (12 atoms, 294 k-points, 7 steps) to 15 min (24 atoms, 288 k-points, 4 steps) on 16 vCPUs (Intel Xeon), summing to 27 min.", "r²SCAN single point with band energies (24 atoms, 288 k-points, bands at 379 k-points, spin-polarised): 8.1 min on 16 vCPUs (Intel Xeon).", "r²SCAN single point with density of states (24 atoms, 60 k-points, 480-point k-mesh for the density of states, spin-polarised): 69 s on 16 vCPUs (Intel Xeon).", "r²SCAN+SOC single point with density of states (24 atoms, 60 k-points, 480-point k-mesh for the density of states): 3.6 min on 16 vCPUs (Intel Xeon).", "Together these used 12 vCPU-hours."]}}